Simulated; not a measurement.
{"formula": "Sr3Ga2NbO9", "space_group": "P-3m1", "property": "relaxed structure and formation energy", "method": {"name": "r²SCAN", "program": "dft", "known_error": "On oxides and halides in our tests, it missed measured formation enthalpies by 0.07 eV per atom and volumes by 1% on average. Its competing phases and elements may have used any of our builds. Put on one zero, their energies agreed within 0.13 meV per atom in nine of ten, but about one magnetic run in fifty ended in another state."}, "notes": ["A learned potential took the relaxation's first steps, and DFT finished it. No distortion of lower symmetry was looked for, except any that an order of spins or orbitals brings, so the crystal may be unstable against one.", "The hull is built from a list of measured and predicted phases of these elements, in the same method. Most of those were relaxed by a learned potential and then loosely by DFT, which in a few left the potential's cell as it was.", "In our tests the cohesive energies of 22 transition metals missed by 0.4 eV per atom on average, and a compound carries its elements' errors in proportion.", "The states at the Fermi level are averaged over about 0.1 eV.", "A label such as Sr1 counts that element's sites, in the structure's order.", "Our list of phases has no other structure of this formula, so none was compared.", "r²SCAN can give a metal moments that are too large, or that the real one lacks, and can choose the wrong order."], "caution": "Some of these results are doubtful; see the notes after them.", "values": {"formation_energy_eV_per_atom": -2.712, "energy_above_hull_meV_per_atom": 57, "cohesive_energy_eV_per_atom": 5.58, "band_gap_eV": 0.0, "states_at_fermi_level_per_eV_per_atom": 0.21, "unenhanced_sommerfeld_coefficient_mJ_per_K2_per_mol_of_atoms": 0.48, "density_g_per_cm3": 5.81, "volume_Å3_per_atom": 12.19, "magnetic_order": "antiferromagnetic", "kind_of_order_is_decided_in_this_method": false, "net_moment_μB_per_formula_unit": 0.0, "dimensions_of_bonding": 3, "is_polar": false, "nearest_neighbours_Å": {"Ga–O": 1.96, "Nb–O": 1.97, "Sr–O": 2.73}, "neighbours": {"Sr1": "12 O (6 at 2.77 and 6 at 2.79 Å) [SrO₁₂ cuboctahedron]", "Sr2": "12 O (3 at 2.73, 6 at 2.77 and 3 at 2.85 Å) [SrO₁₂ cuboctahedron]", "Ga": "6 O (3 at 1.96 and 3 at 1.97 Å) [GaO₆ octahedron]", "Nb": "6 O at 1.97 Å [NbO₆ octahedron]", "O1": "2 Ga at 1.97 Å (180° apart) and 4 Sr (2 at 2.73 and 2 at 2.77 Å)", "O2": "1 Ga at 1.96 Å, 1 Nb at 1.97 Å (Ga–O–Nb 180°) and 4 Sr (2 at 2.77, 1 at 2.79 and 1 at 2.85 Å)"}, "shortest_distances_of_other_pairs_Å": {"Sr–Ga": 3.36, "Sr–Nb": 3.43, "Sr–Sr": 3.89, "Ga–Nb": 3.93, "Ga–Ga": 3.94}, "lowest_mixture_of_other_formulas": [{"formula": "Sr2GaNbO6", "space_group": "R-3", "share_of_atoms": 0.667, "formation_energy_eV_per_atom": -2.976, "structure_is_from": "our own calculations"}, {"formula": "Sr3Ga4O9", "space_group": "P-1", "share_of_atoms": 0.267, "formation_energy_eV_per_atom": -2.548, "structure_is_from": "the Materials Project"}, {"formula": "SrO2", "space_group": "C2/c", "share_of_atoms": 0.05, "formation_energy_eV_per_atom": -2.097, "structure_is_from": "OQMD"}, {"formula": "O2", "space_group": "C2/m", "share_of_atoms": 0.017, "formation_energy_eV_per_atom": -0.028, "structure_is_from": "the Materials Project"}], "energy_above_that_mixture_meV_per_atom": 57}, "structure": {"cell": {"a": 5.544, "c": 6.868}, "sites": [["Sr", "1a", 0, 0, 0], ["Sr", "2d", "1/3", "2/3", 0.3224], ["Ga", "2d", "1/3", "2/3", 0.8328], ["Nb", "1b", 0, 0, 0.5], ["O", "3e", 0.5, 0, 0], ["O", "6i", 0.167, 0.833, 0.6668]], "relaxed_in": "r²SCAN", "before_relaxation": {"source": "a calculated one from the Alexandria database", "space_group": "P-3m1", "cell": {"a": 5.624, "c": 6.948}, "sites": [["Sr", "1a", 0, 0, 0], ["Sr", "2d", "1/3", "2/3", 0.3194], ["Ga", "2d", "1/3", "2/3", 0.8346], ["Nb", "1b", 0, 0, 0.5], ["O", "3e", 0.5, 0, 0], ["O", "6i", 0.1672, 0.8328, 0.6673]]}}, "notes_on_the_results": {"notes": ["Through its 12 O, Sr1 shares faces with 6 Sr, 6 Ga and 2 Nb, and corners with 12 Sr. Through its 12 O, Sr2 shares faces with 6 Sr, 5 Ga and 3 Nb, and corners with 12 Sr. Through its 6 O, Ga shares faces with 8 Sr, and corners with 3 Ga (Ga–O–Ga 180°) and 3 Nb. Through its 6 O, Nb shares faces with 8 Sr, and corners with 6 Ga.", "The formation energy is relative to fcc Sr (ferromagnetic in r²SCAN, unlike the real metal; the moments lower that metal by about 8 meV per Sr atom), α-Ga, bcc Nb and O₂ molecules.", "The SrO₂ in the mixture lies 9 meV per atom below a measured form, which is in space group I4/mmm (COD 1010114).", "The magnetic order is undecided, since the lowest states are too close to rank with confidence.", "Its Fermi level lies about 0.2 eV below a gap of about 3.7 eV, with 2 holes between them for every 30 atoms. The crystal's carriers and moments are those of holes in its anions' p bands. A functional without exact exchange spreads such holes too far, and so can a hybrid on the same symmetric structure. A real crystal would probably trap them, on single anions or in bonds between two, and not be a magnetic metal."]}, "run_times": {"relaxation_and_ground_state": ["The learned potential PET-MAD, first guess at the structure, which DFT may not use (15 atoms): 10 s on 4 vCPUs (Intel Xeon).", "r²SCAN single point, 3 runs (15 atoms): from 8 s (144 k-points, light settings) to 13 s (4×4×4 k-mesh, spin-polarised) on 4 vCPUs (AMD EPYC), summing to 33 s.", "r²SCAN single point, 8 runs (spin-polarised): from 6 s to 28 s (both of those: 30 atoms, 72 k-points, light settings) on 16 vCPUs (AMD EPYC), summing to 2.2 min.", "r²SCAN relaxation (15 atoms, 288 k-points, spin-polarised, 5 steps): 14 s on 16 vCPUs (AMD EPYC).", "r²SCAN single point with band energies (30 atoms, 243 k-points, bands at 69 k-points, spin-polarised): 45 s on 16 vCPUs (AMD EPYC).", "Together these used 55 vCPU-minutes."]}}